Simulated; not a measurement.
{"formula": "SrCaAu2Sb2", "space_group": "P-3m1", "property": "electric field gradients and quadrupole couplings", "method": {"name": "r²SCAN+rVV10", "program": "dft", "known_error": "These runs use's own PAW data, which differ from the ground state's."}, "notes": ["The gradients are for atoms at rest. Vzz is the tensor's principal value of largest size. A coupling is the size of eQVzz/h, for the isotope's tabulated quadrupole moment Q (Stone, IAEA, INDC(NDS)-0833, 2021).", "Spin–orbit coupling is left out, which can move the gradients at and beside Au and Sb. In our tests it moved some heavy elements' by next to nothing, and Bi's in Bi₂Se₃ by over half."], "caution": "Some of these results are doubtful; see the notes after them.", "values": {"sites": {"Sr": {"Vzz_1e21_V_per_m2": 0.57, "asymmetry": 0.0, "isotope": "87Sr", "quadrupole_coupling_size_MHz": 4.18, "highest_NQR_line_MHz": 0.696}, "Ca": {"Vzz_1e21_V_per_m2": 0.21, "asymmetry": 0.0, "isotope": "43Ca", "quadrupole_coupling_size_MHz": 0.207, "highest_NQR_line_MHz": 0.044}, "Au": {"Vzz_1e21_V_per_m2": 37.9, "asymmetry": 0.0, "Vzz_axis": "along c", "isotope": "197Au", "quadrupole_coupling_size_MHz": 502, "highest_NQR_line_MHz": 251}, "Sb": {"Vzz_1e21_V_per_m2": -21.1, "asymmetry": 0.0, "isotope": "121Sb", "quadrupole_coupling_size_MHz": 277, "highest_NQR_line_MHz": 83.0}}}, "structure": {"cell": {"a": 4.665, "c": 8.383}, "sites": [["Sr", "1a", 0, 0, 0], ["Ca", "1b", 0, 0, 0.5], ["Au", "2d", "1/3", "2/3", 0.2746], ["Sb", "2d", "1/3", "2/3", 0.7451]], "relaxed_in": "r²SCAN+rVV10", "starting_structure": "a calculated one from the Open Quantum Materials Database"}, "ground_state": {"method": "r²SCAN+rVV10", "program": "dft", "energy_above_hull_meV_per_atom": 2, "magnetic_order": "none"}, "notes_on_the_results": {"notes": ["By Löwdin's projections in the DFT code, Au's d orbitals hold 9.69 electrons, and dxy + dx²−y² − (dxz + dyz)/2 − dz² is −0.07, with z along the axis of Vzz. These counts move charge from anions to cations, so they compare only between sites with like neighbours, and to about 0.03 electron. A positive imbalance makes Vzz more positive, but uneven p orbitals, which aren't counted, often outweigh it.", "The gradient at Au is less sure than the known error says. Those of linear gold(I) were 11 to 38% too small, and those of square-planar gold(III) up to 1.9 mm/s off, most of all where the measured one is near zero.", "At Sr, Ca and Sb, a coarser mesh of k-points may change the gradient by up to a quarter, or by 0.04 × 10²¹ V/m² where it is small."]}, "run_times": {"this_property": ["r²SCAN+rVV10 single point with electric field gradients (6 atoms, 3,000 k-points): 98 s on 4 vCPUs (Intel Xeon).", "r²SCAN+rVV10 single point with electric field gradients on a coarser k-mesh as a check (6 atoms, 1,536 k-points): 69 s on 4 vCPUs (Intel Xeon).", "r²SCAN+rVV10 single point (6 atoms, 648 k-points): 23 s on 4 vCPUs (AMD EPYC).", "Together these used 13 vCPU-minutes."]}}